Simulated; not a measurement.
{"formula": "Ba2InGaO5", "space_group": "Imma", "property": "point defect", "of": {"defect": "Ga on In's site"}, "method": {"name": "r²SCAN supercell at one k-point, searched from several starting structures in PBEsol, relaxed in VASP, given its energies by single points in our DFT code, corrected for its size, and set against HSE06's band edges", "program": "VASP 6.6.1 for the supercells' structures, with our DFT code for their energies, our DFT code for the band edges and the permittivity, and pydefect 0.10.1 for the correction", "known_error": "This sort of defect wasn't checked systematically, but donors' levels deeper than 0.1 eV were 0.4 eV from measured ones on average, and anion vacancies' 0.6 eV, and localised holes were up to 0.8 eV too deep; formation energies were 0.5 eV off for Schottky and Frenkel pairs, nearly all in halides, and a like calculation of neutral oxygen vacancies was 0.8 eV off. All those tests but the oxygen vacancies' had VASP's energies for the supercells, and not our DFT code's. The cells weren't relaxed again in our DFT code, which would usually change the energies only slightly. A capture's relaxation and emission peak are more sensitive to that."}, "notes": ["Charges from +2 to −2 were calculated, in a supercell of 90 atoms whose images lie 12.2 Å apart. There, at one mean-value k-point, away from Γ, VASP relaxed 17 defect structures with PBEsol, and then, with r²SCAN, the best at each charge that the defect held. A relaxation stops, often at its first step in the second functional, once it is predicted to gain under 4 meV more in the first or 8 meV in the second, and that gain is counted. One that runs out of steps may have up to 50 meV left. The size correction (after Kumagai and Oba) uses a static permittivity of 14.2 to 20.0 by axis.", "O₂ is taken as no richer than at 1000 K and 1 bar, and all else is at 0 K.", "An electron that might trap itself beside it wasn't sought. Only the nearest neighbours are listed, so longer bonds may be left out. HSE06 often makes so wide a gap too narrow, by a few tenths of an eV or, in the widest, by over 2 eV, so levels may lie further from one edge or both than is given, and one just inside the true gap may be missed. The edges' error also passes into the formation energies of charged states, and of those with a shallow or localised carrier.", "The remaining notes are on the crystal's structure and ground state.", "The gap of an oxide of Zn, Cd, In or tetravalent Sn in r²SCAN is often half the real one."], "values": {"host_band_gap_eV": 2.91, "stable_charges": null, "transition_levels": [{"charges": "+1/0", "above_valence_band_eV": null, "below_conduction_band_eV": null}], "formation_energy_with_fermi_level_at_valence_band_top_eV": {"+2": null, "+1": 0.49, "0": 0.75}, "formation_energy_with_fermi_level_in_mid_gap_eV": 0.75, "growth_for_these_energies": {"favours_the_defect": "most", "chemical_potentials_from_elements_at_0_K_eV": {"Ga": -0.87, "In": -0.03}, "in_equilibrium_with": ["solid Ba₄Ga₂O₇ from the Materials Project", "solid Ba₃Ga₄O₉ from the Materials Project"]}, "opposite_growth": {"chemical_potentials_from_elements_at_0_K_eV": {"Ga": -1.4, "In": -0.01}, "in_equilibrium_with": ["solid BaIn₂O₄ from OQMD", "solid Ba₃In₂O₆ from the Materials Project"], "adds_to_formation_energy_eV": 0.55}, "unpaired_electrons": {"+1": 1, "0": 0}, "capture_of_a_carrier": {"charge_before": 1, "captures": "electron", "zero_phonon_line_eV": 2.65, "relaxation_energy_eV": 1.02, "mean_phonon_energy_meV": 47, "huang_rhys_factor": 21.8, "classical_barrier_to_nonradiative_capture_eV": 0.65, "emission_peak_if_radiative_eV": 1.63, "emission_width_at_300_K_eV": 0.61}}, "structure": {"cell": {"a": 5.939, "b": 15.535, "c": 6.136}, "sites": [["Ba", "8h", 0, 0.1191, 0.5057], ["In", "4a", 0, 0, 0], ["Ga", "4e", 0, 0.25, 0.0651], ["O", "4c", 0.25, 0.25, 0.25], ["O", "8g", 0.25, 0.0113, 0.25], ["O", "8h", 0, 0.1459, 0.9296]], "relaxed_in": "r²SCAN", "starting_structure": "a calculated one from the Materials Project"}, "ground_state": {"method": "r²SCAN", "program": "our DFT code", "energy_above_hull_meV_per_atom": 0, "magnetic_order": "none"}, "notes_on_the_results": {"notes": ["Aligned by the mean electrostatic potential, HSE06's valence-band top lies 0.60 eV below r²SCAN's, and its conduction-band bottom 0.23 eV above r²SCAN's, whose gap is 2.08 eV with the supercell's settings. Unless it is said below, a deep level stays put while those edges move, so its depth changes by that edge's shift.", "The formation energies and levels are from single points in our DFT code with r²SCAN, at the same k-point, on the structures that VASP relaxed: the perfect cell's and the defect's at charges of +2 and 0, and also as the trapped hole distorts it. The elements' energies are our DFT code's too, as the chemical potentials are. The structures, the spins, the orbitals that decide which states count and the relaxation that follows a capture are VASP's. So are r²SCAN's own gap and band edges above. Any other structure's energy is VASP's, plus the two codes' difference at the nearest of those charges.", "At the level (+1/0) the hole is localised on a pair of O that were 2.80 Å apart. Its energy is taken from the orbital that it empties, in the distorted cell with that orbital filled, since r²SCAN would spread it out, and moves with the valence-band top from r²SCAN to HSE06.", "At a charge of 0, it has 6 O at 2.00 to 2.32 Å, where In had 6 O at 2.14 to 2.31 Å. At a charge of +1 the defect has the localised hole. It is shared by two O, which close from 2.80 to 2.50 Å and hold 42% and 39% of its orbital.", "At a charge of +2 it or the atoms near it can rearrange, but the best such structure that was found didn't come out stable: it has 5 O at 1.82 to 2.30 Å, where In had 6 O at 2.14 to 2.31 Å (of which 1 O is now 2.43 Å away), and lies 0.4 Å off the site, and one O atom has moved 1.6 Å off its site, and two O have formed a bond of 1.51 Å.", "At a charge of +1 the defect can capture an electron from the conduction-band bottom, which frees 2.65 eV. The atoms then move, by 3.0 amu^½ Å in mass-weighted distance, and give 1.02 eV to phonons, so the emission peaks at 1.63 eV. Of that relaxation, 0.32 eV is the correction for the cell's size, mostly for the ions' polarisation beyond it. The motion and its forces are only those within the cell. By the forces that set off that motion, the phonons' mean energy is 47 meV, and so the Huang–Rhys factor is 22. That makes the band 0.51 eV wide at half its height in the cold, and 0.61 eV at 300 K. The two states' parabolas cross 0.65 eV up, which is the classical barrier to capture without light. Any error in HSE06's gap passes into these energies. Stiff modes rule the phonons' mean energy, so the Huang–Rhys factor is a lower bound. In our tests in GaN, this method's emission peaks were 0.15 to 0.9 eV too low.", "With two or more holes, this defect may have a lower structure than the search found, since the atoms around it can then bond or move in more ways than were tried. So the values that this is likeliest to change aren't given, and the others are for the structures that were found.", "The remaining notes are on the crystal's structure and ground state.", "The crystal's relaxation began in space group Ima2 with 18 atoms in the primitive cell, and ended within 0.03 Å of the higher symmetry of space group Imma."]}, "run_times": {"this_property": ["Our DFT code, r²SCAN single point, 6 runs: from 20 s (18 atoms, 32 k-points) to 43 s (90 atoms, 1 k-point) on 4 vCPUs, summing to 3.7 min.", "Our DFT code, HSE06 single point (18 atoms, 32 k-points): 62 s on 16 vCPUs (AMD EPYC).", "Our DFT code, r²SCAN single point with band energies, 2 runs (18 atoms, 64 k-points): 27 s (bands at 4 k-points) and 28 s (bands at 15 k-points) on 4 vCPUs.", "Our DFT code, r²SCAN DFPT Γ-point phonons, permittivity and Born charges with their ground state (18 atoms, 64 k-points, further k-points of its own for the field's response): 2.1 min on 16 vCPUs (Intel Xeon).", "pydefect, finite-size charge corrections, 22 runs: 2 to 6 s each on 4 vCPUs, summing to 64 s.", "Its runs, timed or not, include those on the perfect crystal, and any on an element, but not those behind its hull of competing phases."]}}